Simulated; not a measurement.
{"formula": "BaGaB4O8(OH)·H2O", "space_group": "P-1", "property": "relaxed structure and formation energy", "method": {"name": "r²SCAN", "program": "dft", "known_error": "On oxides and halides in our tests, it missed measured formation enthalpies by 0.07 eV per atom and volumes by 1% on average. Its competing phases and elements may have used any of our builds. Put on one zero, their energies agreed within 0.13 meV per atom in nine of ten, but about one magnetic run in fifty ended in another state."}, "notes": ["The hull is built from a list of measured and predicted phases of these elements, in the same method. Most of those were relaxed by a learned potential and then loosely by DFT, which in a few left the potential's cell as it was.", "A label such as H1 counts that element's sites, in the structure's order.", "The gap in r²SCAN is typically 20 to 30% too narrow, by our tests."], "values": {"formation_energy_eV_per_atom": -2.309, "energy_above_hull_meV_per_atom": 1, "cohesive_energy_eV_per_atom": 5.73, "band_gap_eV": 5.68, "gap_is_direct": true, "least_direct_gap_eV": 5.68, "density_g_per_cm3": 3.35, "volume_Å3_per_atom": 10.78, "magnetic_order": "none", "dimensions_of_bonding": 3, "is_polar": false, "nearest_neighbours_Å": {"H–O": 0.96, "B–O": 1.35, "Ga–O": 1.86, "Ba–O": 2.7}, "neighbours": {"Ba": "10 O at 2.70 to 3.06 Å [1 more O at 3.62 Å]", "Ga": "5 O at 1.86 to 2.05 Å [GaO₅ trigonal bipyramid]", "H1 and H3": "1 O at 0.99 Å, facing 1 O at 1.67 to 1.68 Å (O–H···O 171 to 174°)", "H2": "1 O at 0.96 Å, facing 1 O at 2.34 Å (O–H···O 113°)", "B1, B3 and B4": "3 O at 1.35 to 1.40 Å", "B2": "4 O (2 at 1.46, 1 at 1.47 and 1 at 1.48 Å)", "O1, O4, O5 and O10": "2 B at 1.35 to 1.48 Å (119 to 126° apart) and 1 Ba at 2.82 to 3.06 Å", "O2": "2 H at 0.96 and 0.99 Å (107° apart) and 1 Ba at 2.70 Å", "O3": "1 B at 1.36 Å, 1 Ga at 1.88 Å (B–O–Ga 126°) and 2 Ba at 2.91 and 2.95 Å", "O6": "1 H at 0.99 Å, 1 B at 1.38 Å and 1 Ba at 2.79 Å", "O7": "1 B at 1.46 Å, 2 Ga at 1.89 and 2.05 Å and 1 Ba at 2.92 Å", "O8": "1 B at 1.35 Å, 1 Ga at 1.86 Å (B–O–Ga 124°) and 1 Ba at 2.76 Å", "O9": "1 B at 1.35 Å and 1 Ga at 1.94 Å (B–O–Ga 125°)"}, "shortest_distances_of_other_pairs_Å": {"Ga–Ga": 3.07, "Ba–B": 3.13, "Ba–Ga": 3.96}, "lowest_mixture_of_other_formulas": [{"formula": "Ba2B6O9(OH)4", "space_group": "P2_1", "share_of_atoms": 0.439, "formation_energy_eV_per_atom": -2.437, "structure_is_from": "the Materials Project"}, {"formula": "BaB8O11(OH)4", "space_group": "P2_1", "share_of_atoms": 0.246, "formation_energy_eV_per_atom": -2.374, "structure_is_by_analogy": true}, {"formula": "GaO(OH)", "space_group": "Pnma", "share_of_atoms": 0.21, "formation_energy_eV_per_atom": -1.723, "structure_is_from": "the Materials Project"}, {"formula": "BaB4O7", "space_group": "Pnma", "share_of_atoms": 0.105, "formation_energy_eV_per_atom": -2.807, "structure_is_from": "the Materials Project"}], "energy_above_that_mixture_meV_per_atom": 1}, "measured": ["Measured at an unlisted temperature: a = 7.081 Å, b = 7.114 Å, c = 9.843 Å, α = 106.95°, β = 91.25° and γ = 119.15° (Yang et al., RSC Advances, 2014; COD 7218107). The relaxed volume is 0.8% larger. In the measured cell, the relaxed fractional coordinates put every atom but H within 0.18 Å of its measured place, and every H within 0.45 Å. A measured place of H is often rough, above all where it was found with X-rays, which hardly see H and put it too near the atom that it is bonded to.", "Measured: volume 10.69 Å³/atom (293 K, diffraction).", "Measured: volume 10.79 Å³/atom (296 K, diffraction)."], "structure": {"cell": {"a": 7.092, "b": 7.143, "c": 9.865, "alpha": 106.91, "beta": 91.11, "gamma": 119.21}, "sites": [["Ba", "2i", 0.0793, 0.2934, 0.2065], ["Ga", "2i", 0.3918, 0.9098, 0.1184], ["H", "2i", 0.1416, 0.3301, 0.5282], ["H", "2i", 0.152, 0.1066, 0.4706], ["H", "2i", 0.3786, 0.8253, 0.4042], ["B", "2i", 0.0632, 0.2513, 0.8556], ["B", "2i", 0.2993, 0.6002, 0.7941], ["B", "2i", 0.3741, 0.7619, 0.5902], ["B", "2i", 0.4421, 0.3664, 0.8454], ["O", "2i", 0.0893, 0.4311, 0.8208], ["O", "2i", 0.086, 0.1856, 0.446], ["O", "2i", 0.118, 0.8904, 0.1025], ["O", "2i", 0.2333, 0.2043, 0.856], ["O", "2i", 0.2471, 0.5945, 0.6471], ["O", "2i", 0.3164, 0.6969, 0.4422], ["O", "2i", 0.3664, 0.8247, 0.8987], ["O", "2i", 0.379, 0.6433, 0.1197], ["O", "2i", 0.4613, 0.028, 0.3281], ["O", "2i", 0.47, 0.5428, 0.8034]], "relaxed_in": "r²SCAN", "before_relaxation": {"source": "a measured one from the Crystallography Open Database", "space_group": "P-1", "cell": {"a": 7.081, "b": 7.114, "c": 9.843, "alpha": 106.95, "beta": 91.25, "gamma": 119.15}, "sites": [["Ba", "2i", 0.0789, 0.2936, 0.2072], ["Ga", "2i", 0.391, 0.9103, 0.1183], ["H", "2i", 0.1709, 0.2995, 0.517], ["H", "2i", 0.1795, 0.112, 0.4307], ["H", "2i", 0.3664, 0.8103, 0.419], ["B", "2i", 0.0627, 0.2505, 0.8543], ["B", "2i", 0.2991, 0.6005, 0.7935], ["B", "2i", 0.3716, 0.7607, 0.59], ["B", "2i", 0.4414, 0.3649, 0.844], ["O", "2i", 0.0886, 0.4306, 0.8201], ["O", "2i", 0.1061, 0.1789, 0.4422], ["O", "2i", 0.1181, 0.8893, 0.101], ["O", "2i", 0.2338, 0.2024, 0.856], ["O", "2i", 0.2473, 0.5919, 0.6458], ["O", "2i", 0.3135, 0.6958, 0.4424], ["O", "2i", 0.3676, 0.8252, 0.8979], ["O", "2i", 0.38, 0.6454, 0.1208], ["O", "2i", 0.4611, 0.0322, 0.3275], ["O", "2i", 0.4699, 0.5419, 0.803]]}}, "notes_on_the_results": {"notes": ["DFT reaches this structure both by itself and after a learned potential has taken the relaxation's first steps. No distortion of lower symmetry was looked for, except any that an order of spins or orbitals brings, so the crystal may be unstable against one.", "Through its 10 O, Ba shares a face with 1 B, edges with 1 Ba, 1 Ga and 2 B, and corners with 3 Ga and 6 B. Through its 5 O, Ga shares edges with 1 Ba and 1 Ga, and corners with 3 Ba and 5 B. Through its 3 to 4 O, each B shares a face with 0 to 1 Ba, an edge with 0 to 1 Ba, and corners with 1 to 2 Ba, 1 to 2 Ga and 1 to 3 B (B–O–B 119 to 126°).", "The formation energy is relative to bcc Ba, α-Ga, H₂ molecules, α-rhombohedral B and O₂ molecules.", "Another structure of this formula, one from the Materials Project in space group C2/c, is level with the crystal, and has nearly the same volume.", "No moments survive from a start with parallel spins.", "The band gap is direct, at Γ."]}, "run_times": {"relaxation_and_ground_state": ["The learned potential PET-MAD, first guess at the structure, which DFT may not use (38 atoms): 31 s on 4 vCPUs (AMD EPYC).", "r²SCAN single point, 3 runs (38 atoms): from 13 s (32 k-points, spin-polarised) to 23 s (108 k-points) on 16 vCPUs (AMD EPYC), summing to 55 s.", "r²SCAN relaxation, 3 runs (38 atoms): from 12 s (18 k-points, 7 steps) to 29 s (32 k-points, 12 steps) on 16 vCPUs (AMD EPYC), summing to 61 s.", "r²SCAN single point with band energies, 2 runs (38 atoms, 32 k-points): 13 s (bands at 8 k-points) and 19 s (bands at 104 k-points) on 16 vCPUs (AMD EPYC).", "Together these used 42 vCPU-minutes."]}}